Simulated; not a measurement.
{"formula": "CuFeS2", "space_group": "I-42d", "property": "the optical frequencies, with the atoms that move in each", "method": {"name": "lattice dynamics at Γ, starting from the crystal as relaxed in OFR2", "program": "VASP 6.6.1", "run_in": "OFR2", "as_run": ["VASP calculated the vibrations at Γ from displacements in OFR2, for the relaxed crystal, in its magnetic order."], "in_general": "The harmonic frequencies at the zone centre of the primitive cell are calculated in the ground state's own method and magnetic order, for a metal or an insulator. They leave out the longitudinal shift, anharmonicity and the rest of the zone, so they can't show that a crystal is stable. Against 15 or more crystals' measurements, r²SCAN's and HSE06's highest frequency was typically 2 or 3% off, more if soft. Our DFT code gives the force constants, or VASP the forces on displaced atoms, from which our own scripts take them. The scripts impose the crystal's symmetry and the acoustic sum rule, and find the modes."}, "structure": {"cell": {"a": 5.21, "c": 10.257}, "sites": [["Cu", "4a", 0, 0, 0], ["Fe", "4b", 0, 0, 0.5], ["S", "8d", 0.2572, 0.25, 0.125]], "relaxed_in": "OFR2", "starting_structure": "a measured one from the Crystallography Open Database"}, "values": {"lowest_optical_vibration_at_Γ_in_cm⁻¹": 75, "highest_vibration_at_Γ_without_the_longitudinal_shift_in_cm⁻¹": 370}, "notes_on_the_results": {"notes": ["VASP calculated the vibrations at Γ from displacements in OFR2, for the relaxed crystal, in its magnetic order.", "Optical vibrations at Γ in cm⁻¹, each with the element that has the largest share of its kinetic energy: 75 (×2, 71% Cu), 86 (56% Cu), 87 (43% Cu), 98 (×2, 53% Fe), 186 (×2, 51% Cu), 193 (48% Fe), 272 (74% S), 277 (×2, 75% S), 293 (100% S), 298 (100% S), 323 (×2, 63% S), 334 (100% S), 342 (71% S), 358 (×2, 68% S), 370 (71% S). In a polar crystal these are the transverse frequencies.", "Each element's frequency in cm⁻¹, if one of its atoms moved in every primitive cell, all in step, with the other atoms held, as a root mean square over sites and directions: Cu 146, Fe 221 and S 283. The root mean square of all the frequencies at Γ, with the three acoustic ones as zero, is 240 cm⁻¹."]}, "run_times": {"this_calculation": ["VASP, OFR2 forces in one displaced cell for Γ phonons, 7 runs (8 atoms, 245 k-points, spin-polarised): 4.9 to 14 min each on 16 vCPUs, summing to 50 min."]}}